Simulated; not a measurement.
{"formula": "SrCa5Ag6", "space_group": "P2/m", "property": "Bader charges", "method": {"name": "r²SCAN, with Bader's analysis of the density", "program": "our DFT code", "known_error": "In our tests on over 100 crystals, our DFT code's and VASP's mean charges of an element differed by 0.01 e in the median, and by about 0.3 e at most, in perchlorates, where our DFT code's match a calculation with all the electrons."}, "notes": ["A Bader charge is not an oxidation state: in a salt it's usually smaller, and in an alloy it also counts how the atoms share the space.", "Our own script averages the atoms' charges, and gives any maximum of the density on a bond between two like atoms of a non-metal or metalloid to those atoms.", "Electrons between the atoms, as in an electride, count as an atom's unless the density has a maximum there."], "structure": {"cell": {"a": 5.27, "b": 7.421, "c": 8.311, "beta": 107.87}, "sites": [["Sr", "1a", 0, 0, 0], ["Ca", "1b", 0, 0.5, 0], ["Ca", "2m", 0.3326, 0, 0.6638], ["Ca", "2n", 0.335, 0.5, 0.6682], ["Ag", "2j", 0.5, 0.2646, 0], ["Ag", "4o", 0.1691, 0.2585, 0.3421]], "relaxed_in": "r²SCAN", "starting_structure": "a calculated one from the Alexandria database"}, "values": {"mean_charges_e": {"Sr": 1.27, "Ca": 1.34, "Ag": -1.33}, "mean_basin_volumes_Å3": {"Sr": 20.4, "Ca": 15.3, "Ag": 35.4}}, "ground_state": {"method": "r²SCAN", "program": "our DFT code", "energy_above_hull_meV_per_atom": 41, "magnetic_order": "none"}, "run_times": {"this_property": ["Our DFT code, r²SCAN single point with Bader charges (12 atoms, 320 k-points): 22 s on 16 vCPUs (AMD EPYC)."]}}